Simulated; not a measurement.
{"formula": "C2H2CuN3", "space_group": "P-1", "property": "one free layer's structure and bands, and the energy to peel it off the crystal", "method": {"name": "r²SCAN+rVV10, with HSE06 for the gap that is marked so", "program": "dft", "known_error": "In our tests its exfoliation energies lay within the wide scatter of measurements for three crystals and 35% under the one measurement for a fourth, the gaps of 11 monolayers were on average a fifth narrower than tunnelling spectra give on a substrate (which itself narrows them), and the ionisation energies of three dichalcogenides were within 0.15 eV of the usual values on a substrate, so that with the narrow gaps their affinities came out 0.4 to 0.6 eV too large, while wide-gap BN's ionisation energy was 1.5 eV too small. Those tests were all without HSE06."}, "notes": ["Here k is in the reciprocal vectors of the layer's cell.", "The layer's values leave out spin–orbit coupling.", "The shortest contact between the crystal's layers is N–H.", "The layer was relaxed with about 14 Å of vacuum between its images, keeping its symmetry, and wasn't tested for distortions or unstable vibrations. Its cell is converged to about 0.3% by its stress, with any steps made between relaxations in fixed cells.", "The space group and the ground state are the bulk crystal's, as are the sizes of the errors in the later notes, though their warnings about the method hold for the layer too.", "The remaining notes are on the crystal's structure and ground state.", "The gap in r²SCAN+rVV10 is typically 20 to 30% too narrow, by our tests."], "caution": "Some of these results are doubtful; see the notes after them.", "values": {"exfoliation_energy_meV_per_Å2": 20.9, "exfoliation_energy_meV_per_atom": 36, "layer_band_gap_eV": 2.43, "layer_gap_is_direct": null, "layer_least_direct_gap_eV": 2.53, "layer_least_direct_gap_at": "Γ", "layer_band_gap_hse06_eV": 3.92, "layer_ionisation_energy_eV": 4.25, "layer_electron_affinity_eV": 1.82, "layer_magnetic_order": "none", "layer_thickness_between_outermost_nuclei_Å": 4.01, "layer_strain_when_freed_percent": {"least": -0.2, "greatest": 0.1}, "layer_spacing_in_the_crystal_Å": 5.85, "shortest_contact_between_layers_Å": 2.77}, "structure": {"free_layer": {"layer_group_in_its_standard_setting": "p-1", "cell": {"a": 10.443, "b": 10.473, "gamma": 89.87}, "columns": ["element", "x", "y", "height_Å"], "atoms": [["Cu", 0.8019, 0.4889, -1.641], ["Cu", 0.5699, 0.7242, -1.368], ["Cu", 0.0629, 0.9887, -1.306], ["Cu", 0.3051, 0.2226, -1.271], ["Cu", 0.6949, 0.7774, 1.271], ["Cu", 0.9371, 0.0113, 1.306], ["Cu", 0.4301, 0.2758, 1.368], ["Cu", 0.1981, 0.5111, 1.641], ["C", 0.952, 0.7306, -1.848], ["C", 0.5595, 0.3396, -1.584], ["C", 0.9191, 0.2315, -1.577], ["C", 0.8108, 0.8709, -1.546], ["C", 0.4171, 0.4814, -1.53], ["C", 0.4469, 0.9768, -1.429], ["C", 0.0594, 0.3729, -1.312], ["C", 0.3071, 0.8373, -1.056], ["C", 0.6929, 0.1627, 1.056], ["C", 0.9406, 0.6271, 1.312], ["C", 0.5531, 0.0232, 1.429], ["C", 0.583, 0.5186, 1.53], ["C", 0.1892, 0.1291, 1.546], ["C", 0.0809, 0.7685, 1.577], ["C", 0.4405, 0.6604, 1.584], ["C", 0.048, 0.2694, 1.848], ["N", 0.8414, 0.6688, -1.825], ["N", 0.9385, 0.8576, -1.675], ["N", 0.7488, 0.761, -1.627], ["N", 0.621, 0.4499, -1.601], ["N", 0.5273, 0.5431, -1.562], ["N", 0.4313, 0.3534, -1.538], ["N", 0.0297, 0.1701, -1.495], ["N", 0.9317, 0.3593, -1.466], ["N", 0.1217, 0.2627, -1.326], ["N", 0.3373, 0.0397, -1.318], ["N", 0.4341, 0.8498, -1.267], ["N", 0.2451, 0.9482, -1.082], ["N", 0.7549, 0.0518, 1.082], ["N", 0.5659, 0.1502, 1.267], ["N", 0.6627, 0.9603, 1.318], ["N", 0.8783, 0.7373, 1.326], ["N", 0.0683, 0.6407, 1.466], ["N", 0.9703, 0.8299, 1.495], ["N", 0.5687, 0.6466, 1.538], ["N", 0.4727, 0.4569, 1.562], ["N", 0.379, 0.55, 1.601], ["N", 0.2512, 0.239, 1.627], ["N", 0.0615, 0.1424, 1.675], ["N", 0.1586, 0.3312, 1.825], ["H", 0.0429, 0.6837, -2.005], ["H", 0.8289, 0.1837, -1.725], ["H", 0.5371, 0.0232, -1.622], ["H", 0.6075, 0.2484, -1.599], ["H", 0.3255, 0.529, -1.488], ["H", 0.7638, 0.9607, -1.361], ["H", 0.1058, 0.4637, -1.163], ["H", 0.2601, 0.7474, -0.864], ["H", 0.7399, 0.2526, 0.864], ["H", 0.8942, 0.5363, 1.163], ["H", 0.2362, 0.0393, 1.361], ["H", 0.6744, 0.471, 1.488], ["H", 0.3925, 0.7516, 1.599], ["H", 0.4629, 0.9768, 1.622], ["H", 0.1711, 0.8164, 1.725], ["H", 0.9571, 0.3163, 2.005]], "relaxed_in": "r²SCAN+rVV10"}, "bulk_crystal": {"cell": {"a": 7.593, "b": 8.417, "c": 10.453, "alpha": 79.82, "beta": 78.66, "gamma": 81.54}, "sites": [["Cu", "2i", 0.0796, 0.1631, 0.472], ["Cu", "2i", 0.1755, 0.6053, 0.7564], ["Cu", "2i", 0.3604, 0.9185, 0.9714], ["Cu", "2i", 0.4153, 0.3222, 0.2648], ["C", "2i", 0.0556, 0.1429, 0.094], ["C", "2i", 0.1773, 0.6031, 0.3701], ["C", "2i", 0.217, 0.016, 0.23], ["C", "2i", 0.2371, 0.0893, 0.7205], ["C", "2i", 0.2599, 0.4675, 0.0208], ["C", "2i", 0.3068, 0.4517, 0.5151], ["C", "2i", 0.3425, 0.9211, 0.5902], ["C", "2i", 0.4159, 0.3358, 0.876], ["N", "2i", 0.0002, 0.2087, 0.2033], ["N", "2i", 0.1061, 0.1257, 0.2921], ["N", "2i", 0.117, 0.6657, 0.4807], ["N", "2i", 0.1915, 0.0212, 0.1052], ["N", "2i", 0.2029, 0.5664, 0.5756], ["N", "2i", 0.2305, 0.0598, 0.5989], ["N", "2i", 0.2804, 0.4578, 0.8911], ["N", "2i", 0.297, 0.4688, 0.3859], ["N", "2i", 0.3461, 0.9776, 0.7832], ["N", "2i", 0.3732, 0.3605, 0.0821], ["N", "2i", 0.4155, 0.8677, 0.6973], ["N", "2i", 0.4748, 0.2736, 0.9873], ["H", "2i", -0.004, 0.1812, 0.0062], ["H", "2i", 0.135, 0.6552, 0.2774], ["H", "2i", 0.1634, 0.1932, 0.7627], ["H", "2i", 0.1604, 0.5524, 0.07], ["H", "2i", 0.3186, 0.9338, 0.2744], ["H", "2i", 0.3696, 0.8587, 0.5055], ["H", "2i", 0.3909, 0.3552, 0.5642], ["H", "2i", 0.4715, 0.2935, 0.7832]], "relaxed_in": "r²SCAN+rVV10", "starting_structure": "a measured one from the Crystallography Open Database"}}, "ground_state": {"method": "r²SCAN+rVV10", "program": "dft", "energy_above_hull_meV_per_atom": 212, "magnetic_order": "none"}, "notes_on_the_results": {"notes": ["In the search for a better stacking of the layers, at least one stacking formed or broke a bond as its atoms relaxed, and is counted as it was before that.", "The layer's gap comes out indirect, with its valence top at Γ and its conduction bottom at k = (0.5, 0.5), but by under 0.1 eV, too little for the method to settle.", "In HSE06, by the DFT code, at the same positions and without spin–orbit coupling, the layer's gap is 3.92 eV, indirect by 0.13 eV. The crystal's gap in HSE06 is 3.62 eV."]}, "run_times": {"this_property": ["r²SCAN+rVV10 single point, 10 runs (64 atoms): from 19 s (45 k-points) to 33 s (9 k-points, cell with vacuum) on 16 vCPUs, summing to 3.8 min.", "r²SCAN+rVV10 relaxation in a fixed cell, 7 runs (64 atoms): from 42 s (9 k-points, cell with vacuum, 8 steps) to 75 s (45 k-points, 10 steps) on 16 vCPUs, summing to 5.8 min.", "r²SCAN+rVV10 single point with band energies, 2 runs (64 atoms, 9 k-points, cell with vacuum): 53 s (bands at 30 k-points) and 61 s (bands at 37 k-points) on 16 vCPUs.", "HSE06 single point with band energies, 2 runs (64 atoms): 61 s (4 k-points, bands at 1 k-point, cell with vacuum) and 2.1 min (18 k-points, bands at 3 k-points) on 32 vCPUs.", "Together these used 4.7 vCPU-hours."]}}